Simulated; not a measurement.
{"formula": "Li2EuSiS4", "space_group": "I-42m", "property": "magnetic ordering temperature, exchange couplings and magnons", "method": {"name": "r²SCAN+U (U = 5.4 eV on Eu) linear response, with a classical Monte Carlo", "program": "The DFT code and UppASD 6.0.2", "known_error": "It gave 0.5 to 2.9 times the measured one, and came within a quarter for none."}, "notes": ["These values belong to the calculated collinear order, which may well not be the real one, and another order would have others.", "The spins are turned slightly, with all the electrons free to relax, and the energy is mapped on E = −Σ J e·e over pairs of unit vectors, so a positive J favours parallel spins.", "The model leaves out anisotropy, which can hold a collinear order against a small gain.", "The Curie–Weiss temperature is much rougher than an ordering temperature, and can have the wrong sign where couplings compete.", "A coupling's neighbours are the number of such pairs that an atom of its first site has, on average.", "With the same couplings, quantum spins S would have mean-field and Curie–Weiss temperatures (S + 1)/S times as large as these classical ones.", "The model leaves out the spins' dipolar energy, which matters where they order at a few kelvin.", "With a U the couplings and magnons may still be too strong. Classical spins order too low, which can hide that in the temperature.", "The remaining notes are on the crystal's structure and ground state.", "r²SCAN can make the volume of a compound of divalent Eu 5% too small.", "r²SCAN puts europium's filled 4f states too high, so the real gap may be much wider than r²SCAN's.", "r²SCAN can choose the wrong magnetic order, or give one to a crystal that really has none."], "caution": "Some of these results are doubtful; see the notes after them.", "values": {"curie_temperature_K": null, "mean_field_temperature_K": null, "curie_weiss_temperature_K": -5.1, "model_keeps_the_order": false, "magnon_bandwidth_meV": null, "mean_spins_with_what_they_induce_μB": {"Eu": 7.0}, "chief_couplings": [{"pair": "Eu–Eu", "distance_Å": 5.96, "neighbours": 8, "J_meV": -0.15}, {"pair": "Eu–Eu", "distance_Å": 9.16, "neighbours": 4, "J_meV": -0.05}]}, "structure": {"cell": {"a": 6.477, "c": 7.636}, "sites": [["Li", "4d", 0, 0.5, 0.25], ["Eu", "2a", 0, 0, 0], ["Si", "2b", 0, 0, 0.5], ["S", "8i", 0.1914, 0.1914, 0.3416]], "relaxed_in": "r²SCAN", "starting_structure": "a calculated one, made by putting other elements into a structure from the Materials Project or the Crystallography Open Database and relaxing it with the learned potential PET-OMat"}, "ground_state": {"method": "r²SCAN", "program": "dft", "energy_above_hull_meV_per_atom": 0, "magnetic_order": "ferromagnetic", "kind_of_order_is_decided_in_this_method": false}, "notes_on_the_results": {"notes": ["Europium's couplings are weak, so they can be sensitive to the PAW data, to the U, and to the orbitals on which that acts, which here are orthogonalised pseudo-atomic ones.", "In this calculation it is an insulator.", "All of one atom's couplings add up to: Eu −1.32 meV. The model fades them out between 7 and 14 Å, and each sum is of the faded ones, though the chief couplings are given whole.", "Cooled in UppASD, the model ends in another collinear order, 1.2 meV per spin below this order. In that state the Eu–Eu pairs at 5.96 Å that are parallel in this order have a mean cosine of −1.00, and the Eu–Eu pairs at 12.34 Å that are parallel in this order have a mean cosine of −1.00.", "In a classical Monte Carlo (UppASD) the cooled state orders at 2.8 K, against 3.9 K in mean field. Since that state isn't the collinear order that was calculated, neither of its temperatures is given as a value. Couplings from small turns may not hold so far from the calculated order, so they suggest only that turning some spins would lower it.", "The response is on a k-mesh of 125 points, with a smearing of 0.05 eV.", "The remaining notes are on the crystal's structure and ground state.", "The magnetic order is undecided, since the lowest states are too close to rank with confidence.", "The gap depends on the order: in r²SCAN and on the same k-points, another state, with opposed spins and no net moment, has a gap that is 0.10 eV wider."]}, "run_times": {"this_property": ["r²SCAN+U single point (8 atoms, 5×5×5 k-mesh, spin-polarised, light settings): 20 s on 4 vCPUs (Intel Xeon).", "r²SCAN+U single point with exchange couplings (8 atoms, 5×5×5 k-mesh, spin-polarised): 3.6 min on 4 vCPUs (Intel Xeon).", "UppASD, classical Heisenberg Monte Carlo temperature scan with the model's ground state (1 spin and 31 couplings per cell, supercells of some thousands of spins): 1.8 min on 2 vCPUs (AMD EPYC).", "Together these used 19 vCPU-minutes."]}}